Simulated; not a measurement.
{"formula": "TiPdPtAu", "space_group": "I-4m2", "property": "electron–phonon coupling and superconductivity", "method": {"name": "Harmonic phonons and their coupling to the electrons by linear response in PBEsol, with spin–orbit coupling, and then the isotropic Eliashberg equations, with an assumed μ* of 0.13, the conventional value (arXiv:cond-mat/9604124), which we take at the phonons' root mean square energy", "program": "dft", "known_error": "In our tests on 11 heavy superconductors it gave 0.4 to 3.4 times the measured transition temperatures, and typically 0.8 times."}, "notes": ["The mesh of phonons stands for a supercell 11 Å wide. The electrons' smearing of 0.4 eV, with which the phonons were calculated, can hide a weak charge-density wave. For the sums over the Fermi surface, the phonons and their coupling were interpolated onto a much denser mesh.", "A transition temperature of zero means that none was found down to 0.1 K.", "It's in PBEsol since we don't run r²SCAN's linear response with spin–orbit coupling."], "caution": "Some of these results are doubtful; see the notes after them.", "structure": {"cell": {"a": 3.976, "c": 7.84}, "sites": [["Ti", "2a", 0, 0, 0], ["Pd", "2c", 0, 0.5, 0.25], ["Pt", "2d", 0, 0.5, 0.75], ["Au", "2b", 0, 0, 0.5]], "relaxed_in": "r²SCAN", "starting_structure": "a calculated one from the Alexandria database"}, "values": {"electron_phonon_coupling_lambda": 0.16, "lambda_by_the_element_that_moves": {"Ti": 0.05, "Pd": 0.04, "Pt": 0.04, "Au": 0.04}, "three_lowest_branches_share_of_lambda_percent": 26, "most_strongly_coupled_share_of_the_zone_that_gives_half_of_lambda_percent": 47, "superconducting_temperature_K": 0.0, "superconducting_temperature_at_other_mu_star_K": {"0.10": 0, "0.16": 0}, "superconducting_temperature_anisotropic_K": 0.0, "sommerfeld_coefficient_with_phonon_enhancement_mJ_per_K2_per_mol_of_formula_units": 4.1, "states_of_both_spins_at_fermi_level_per_eV_per_atom": 0.38, "plasma_energy_eV": 4.1, "root_mean_square_fermi_speed_1e6_m_per_s": 0.51, "coupling_weighted_logarithmic_mean_phonon_energy_meV": 17, "coupling_weighted_root_mean_square_phonon_energy_meV": 20, "lambda_times_mean_square_phonon_energy_meV2": 62, "phonon_energy_below_which_half_of_lambda_lies_meV": 19, "highest_phonon_energy_meV": 31}, "ground_state": {"method": "r²SCAN", "program": "dft", "energy_above_hull_meV_per_atom": 6, "magnetic_order": "none"}, "notes_on_the_results": {"notes": ["The values aren't for the structure given, but for the one to which it relaxes again in PBEsol without spin–orbit coupling, where its volume is 2.0% smaller.", "With an eighth of the points on the mesh for the Fermi surface, λ comes out within 1%. The full mesh's density of states is within 3% of the converged one. The phonons' own mesh wasn't refined. At q = (0.5, 0, 0.5) in the reciprocal axes of the cell that is given, where a distortion would double the primitive cell, the phonons are merely interpolated, so an instability there could be missed."]}, "run_times": {"this_property": ["PBEsol single point (4 atoms, 128 k-points): 6 s on 4 vCPUs (Intel Xeon).", "PBEsol relaxation, 2 runs (4 atoms, 5 steps): 11 s (600 k-points) and 40 s (3,456 k-points) on 4 vCPUs (Intel Xeon).", "PBEsol+SOC DFPT electron–phonon coupling with its ground state, Boltzmann resistivity and Eliashberg equations (4 atoms, 432 k-points, 16-point q-mesh, 8,192-point fine k- and q-mesh): 4.2 h on 60 vCPUs (Intel Xeon).", "Together these used 251 vCPU-hours."]}}